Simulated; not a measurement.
{"formula": "PtC2N2H8Cl2", "space_group": "P-1", "property": "Bader charges", "method": {"name": "r²SCAN+rVV10, with Bader's analysis of the density", "program": "our DFT code", "known_error": "In our tests on over 100 crystals, our DFT code's and VASP's mean charges of an element differed by 0.01 e in the median, and by about 0.3 e at most, in perchlorates, where our DFT code's match a calculation with all the electrons."}, "notes": ["Sites are numbered by element in the order of the structure's list, and are given only where an element's atoms differ by 0.05 e or more.", "A Bader charge is not an oxidation state: in a salt it's usually smaller, and in an alloy it also counts how the atoms share the space.", "Our own script averages the atoms' charges, and gives any maximum of the density on a bond between two like atoms of a non-metal or metalloid to those atoms.", "The values leave out spin–orbit coupling.", "The remaining notes are on the crystal's structure and ground state.", "In a crystal of molecules, the gap in r²SCAN+rVV10 was typically 35 to 45% narrower than by G₀W₀ in our tests."], "values": {"mean_charges_e": {"N": -1.04, "H": 0.25, "Pt": 0.64, "C": 0.29, "Cl": -0.58}, "charges_of_unlike_sites_e": {"H1": 0.08, "H2": 0.07, "H3": 0.06, "H4": 0.06, "H5": 0.44, "H6": 0.44, "H7": 0.44, "H8": 0.43}, "mean_basin_volumes_Å3": {"N": 11.1, "H": 4.5, "Pt": 19.1, "C": 8.0, "Cl": 27.9}}, "structure": {"cell": {"a": 6.488, "b": 6.724, "c": 7.981, "alpha": 83.32, "beta": 68.45, "gamma": 67.8}, "sites": [["N", "2i", 0.2236, 0.207, 0.1376], ["N", "2i", 0.2539, 0.6915, 0.763], ["H", "2i", 0.024, 0.4593, 0.3291], ["H", "2i", 0.099, 0.9457, 0.6199], ["H", "2i", 0.1723, 0.2145, 0.417], ["H", "2i", 0.2722, 0.7038, 0.4895], ["H", "2i", 0.3201, 0.0466, 0.1388], ["H", "2i", 0.3397, 0.2859, 0.0816], ["H", "2i", 0.3451, 0.5291, 0.7482], ["H", "2i", 0.3684, 0.7663, 0.7531], ["Pt", "2i", 0.0109, 0.2462, 0.9911], ["C", "2i", 0.0726, 0.2856, 0.3266], ["C", "2i", 0.1454, 0.772, 0.6216], ["Cl", "2i", 0.2593, 0.7054, 0.1512], ["Cl", "2i", 0.3349, 0.1648, 0.7207]], "relaxed_in": "r²SCAN+rVV10", "starting_structure": "a measured one from the Crystallography Open Database"}, "ground_state": {"method": "r²SCAN+rVV10", "program": "our DFT code", "energy_above_hull_meV_per_atom": 158, "magnetic_order": "none"}, "notes_on_the_results": {"notes": ["The remaining notes are on the crystal's structure and ground state.", "Its volume ends 5% smaller than in the measured structure from which it began. The calculation leaves out thermal and zero-point expansion."]}, "run_times": {"this_property": ["Our DFT code, r²SCAN+rVV10 single point with Bader charges (30 atoms, 140 k-points): 27 s on 16 vCPUs (Intel Xeon)."]}}